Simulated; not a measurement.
{"formula": "Gd2MgO2Se2", "space_group": "P4_2/nmc", "property": "electric field gradients and quadrupole couplings", "method": {"name": "r²SCAN", "program": "dft", "known_error": "In our tests on 74 crystals, none a known magnet or with a U, 83 quadrupole couplings lay typically 10% from the measured ones, but small ones can be far off, and in four salts with nearly degenerate d orbitals Fe's Mössbauer splittings were mostly 1.6 to 3 times too large."}, "notes": ["The gradients are for atoms at rest. Vzz is the tensor's principal value of largest size. A coupling is the size of eQVzz/h, for the isotope's tabulated quadrupole moment Q (Stone, IAEA, INDC(NDS)-0833, 2021).", "Spin–orbit coupling is left out, which can move the gradients at and beside Gd. In our tests it moved some heavy elements' by next to nothing, and Bi's in Bi₂Se₃ by over half.", "The gradient at Gd is less sure than the known error says: in our tests on three metals, Gd's was 0.4 to 1.6 times the measured one.", "The gradients are those of the magnetic state, whose order, uneven filling of the orbitals or slight distortion can give a site a gradient or an asymmetry that the structure's symmetry forbids. Where it makes a site's atoms differ, the largest is given. An NQR line leaves out the hyperfine field of that order, which would split it.", "The remaining notes are on the crystal's structure and ground state.", "The gap in r²SCAN is typically 20 to 30% too narrow, by our tests.", "r²SCAN can choose the wrong magnetic order, or give one to a crystal that really has none."], "caution": "Some of these results are doubtful; see the notes after them.", "values": {"sites": {"Gd": {"Vzz_1e21_V_per_m2": 13.8, "asymmetry": 0.04, "isotope": "155Gd", "quadrupole_coupling_size_MHz": 425, "highest_NQR_line_MHz": 212}, "Mg": {"Vzz_1e21_V_per_m2": -0.65, "asymmetry": 0.0, "Vzz_axis": "along c", "isotope": "25Mg", "quadrupole_coupling_size_MHz": 3.14, "highest_NQR_line_MHz": 0.941}, "O": {"Vzz_1e21_V_per_m2": 0.89, "asymmetry": 0.11, "isotope": "17O", "quadrupole_coupling_size_MHz": 0.551, "highest_NQR_line_MHz": 0.165}, "Se": {"Vzz_1e21_V_per_m2": -6.49, "asymmetry": 0.82}}}, "structure": {"origin_choice": 2, "cell": {"a": 3.898, "c": 18.356}, "sites": [["Gd", "4d", 0.25, 0.25, 0.0629], ["Mg", "2a", 0.75, 0.25, 0.75], ["O", "4c", 0.75, 0.25, 0.5007], ["Se", "4d", 0.25, 0.25, 0.3421]], "relaxed_in": "r²SCAN", "starting_structure": "a calculated one, made by putting other elements into a structure from the Materials Project or the Crystallography Open Database and relaxing it with the learned potential PET-OMat"}, "ground_state": {"method": "r²SCAN", "program": "dft", "energy_above_hull_meV_per_atom": 29, "magnetic_order": "antiferromagnetic"}, "notes_on_the_results": {"notes": ["Where the asymmetry is near 1, Vzz's sign and axis say little."]}, "run_times": {"this_property": ["r²SCAN single point with electric field gradients (14 atoms, 128 k-points, spin-polarised): 57 s on 4 vCPUs (AMD EPYC)."]}}